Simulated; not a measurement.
{"formula": "Sc3Se2S2", "space_group": "C2/m", "property": "optical response and colour of a metal", "method": {"name": "r²SCAN", "program": "dft", "known_error": "In our tests on 21 metals, its reflectance near 633 nm missed the measured one by 4 percentage points in the median, but by 19 to 28 in copper, TiN and AuAl₂, and in an earlier test by 38 in VN."}, "notes": ["The spectrum is that of independent particles, without local fields or spin–orbit coupling. The free electrons' damping isn't calculated, but taken as 0.1 eV. The transitions between bands are smeared by 0.1 eV, and their lifetimes, which would smooth peaks and dips, are left out.", "A reflectance is a flat surface's at normal incidence, and the colour is that of its mirror reflection in daylight. They and ε are means over polarisations. The film is free-standing and has that mean ε, and the sunlight is AM1.5G. The sphere is far smaller than the wavelength, and a value for a range is a mean over photon energy.", "The lowest plasmon is taken as the first energy at which ε₁ rises through zero with an ε₂ under 2, or under 5 if that zero is sharp. The strongest peak of energy loss can lie far higher."], "structure": {"cell": {"a": 12.706, "b": 3.797, "c": 6.491, "beta": 103.58}, "sites": [["Sc", "2a", 0, 0, 0], ["Sc", "4i", 0.2482, 0, 0.7378], ["Se", "4i", 0.3805, 0, 0.1399], ["S", "4i", 0.1357, 0, 0.3587]], "relaxed_in": "r²SCAN", "starting_structure": "a calculated one from the Alexandria database"}, "values": {"unscreened_plasma_energy_of_free_electrons_eV": 3.08, "least_unscreened_plasma_energy_over_polarisations_eV": 2.79, "polarisation_of_plasmon_and_onset": "in the direction in which the crystal conducts best", "lowest_plasmon_eV": 1.33, "interband_onset_eV": null, "width_of_clear_window_above_plasmon_eV": 0.0, "reflectance_percent": {"450 nm": 28, "550 nm": 20, "633 nm": 16, "650 nm": 15}, "permittivity_at_633_nm": {"ε1": 5.2, "ε2": 0.75}, "interband_ε2": {"0.5 eV": 8.4, "0.75 eV": 5.7, "1 eV": 2.5, "1.25 eV": 1.3, "1.5 eV": 1.0, "2 eV": 0.63, "3 eV": 5.0, "5 eV": 7.5}, "colour_CIELAB": {"L*": 52, "a*": -3, "b*": -12, "C*": 13}, "sunlight_absorbed_by_an_opaque_piece_percent": 70, "daylight_through_a_10_nm_film_percent": 82, "width_of_hyperbolic_range_eV": 0.0, "absorption_of_a_small_sphere_in_water_um2_per_um3": {"400 to 700 nm": 4.1, "700 to 1350 nm": 16}, "mean_interband_ε2_from_800_to_2500_nm": 3.4}, "ground_state": {"method": "r²SCAN", "program": "dft", "energy_above_hull_meV_per_atom": 14, "magnetic_order": "none"}, "notes_on_the_results": {"notes": ["The free electrons' plasma energy is 3.08 eV (3.3 along b, 3.1 at 52° from c and 2.8 at 38° from a). The plasmon is given for light polarised in the direction in which the crystal conducts best. With the transitions between bands, the lowest plasmon lies at 1.33 eV, where that polarisation's ε₁ rises through zero and ε₂, with the free electrons' part, is 1.7.", "Up to 8 eV, the mean ε₂ of the transitions between bands has a local peak of 7.9 at 5.4 eV. For light polarised in the direction in which the crystal conducts best, the ε₂ of the transitions between bands is already over 1 at 0.3 eV, the lowest energy that is looked at, so no onset is given. But it falls under 1 higher up. Counting only energies below 5 eV, it stays there longest from 1.42 eV, and that stretch ends at 2.23 eV. It is over 1 at the plasmon, so no clear window, in which it would stay under 1, opens there.", "Between 0.5 and 5 eV, a small sphere of it in water absorbs with its most prominent peak at 1.08 eV, where its cross-section for each volume is 41 μm² per μm³ and ε is −3.7 + 2.7i for the polarisation that absorbs most. The sphere's plasmon needs ε₁ near −3.5 and a small ε₂.", "From 6.62 eV to 7.03 eV, ε₁ is negative for one polarisation and positive for another, and that is the widest of several such stretches. But to count as hyperbolic it has to be larger in size than ε₂ in both, and no such range is 0.05 eV wide. Within that stretch it comes nearest at 6.84 eV, where ε is −0.51 + 5.1i at 44° from a and 0.51 + 4.9i at 30° from c.", "The remaining notes are on the crystal's structure and ground state.", "Another structure of this formula, one from Alexandria in space group C2/m too but with its atoms arranged differently, lies 11 meV per atom below the crystal."]}, "run_times": {"this_property": ["r²SCAN single point with independent-particle optics (7 atoms, 432 k-points, 59 empty bands): 78 min on 4 vCPUs (AMD EPYC)."]}}